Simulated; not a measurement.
{"formula": "Ca2PdIn3", "space_group": "P6_3/mmc", "property": "Bader charges", "method": {"name": "r²SCAN, with Bader's analysis of the density", "program": "our DFT code", "known_error": "In our tests on over 100 crystals, our DFT code's and VASP's mean charges of an element differed by 0.01 e in the median, and by about 0.3 e at most, in perchlorates, where our DFT code's match a calculation with all the electrons."}, "notes": ["A Bader charge is not an oxidation state: in a salt it's usually smaller, and in an alloy it also counts how the atoms share the space.", "Our own script averages the atoms' charges, and gives any maximum of the density on a bond between two like atoms of a non-metal or metalloid to those atoms.", "Electrons between the atoms, as in an electride, count as an atom's unless the density has a maximum there."], "structure": {"cell": {"a": 5.984, "c": 9.233}, "sites": [["Ca", "4f", "1/3", "2/3", 0.0569], ["Pd", "2a", 0, 0, 0], ["In", "6h", 0.8349, 0.6698, 0.25]], "relaxed_in": "r²SCAN", "starting_structure": "a calculated one from the Alexandria database"}, "values": {"mean_charges_e": {"Ca": 1.34, "Pd": -1.12, "In": -0.52}, "mean_basin_volumes_Å3": {"Ca": 15.4, "Pd": 27.0, "In": 28.4}}, "ground_state": {"method": "r²SCAN", "program": "our DFT code", "energy_above_hull_meV_per_atom": 59, "magnetic_order": "none"}, "run_times": {"this_property": ["Our DFT code, r²SCAN single point with Bader charges (12 atoms, 486 k-points): 31 s on 4 vCPUs (AMD EPYC)."]}}